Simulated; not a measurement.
{"formula": "MgHg2S3", "space_group": "Cmc2_1", "property": "doping limits", "method": {"name": "r²SCAN+rVV10 supercells of the charged native defects, at one k-point, corrected for their size, and set against HSE06's band edges", "program": "VASP 6.6.1, with our DFT code for the band edges and the permittivity, and pydefect 0.10.1 for the correction", "known_error": "Where two crystals' limits differed by 0.75 eV or more, the one with the lower value had reached the higher measured carrier density in 26 of 26 p-type pairs, mostly against three oxides, and 36 of 47 n-type ones, and in wide gaps the limits can be too hopeful by 0.7 eV or more."}, "notes": ["The limits are from vacancies of Mg, Hg and S; interstitial Mg, Hg and S; the antisites S on Mg, S on Hg, Mg on S and Hg on S. Net charges are in brackets, with any spin. With its electrons paired, each is taken at its usual charges, or, if it has none, at growing charges of both signs, up to one that is too great for it, and beyond 4 only as far as its ions' full charges lead. Unpaired electrons are tried where one of those states has a level for them. A listed state needn't be the defect's stable one anywhere in the gap, and at a high charge may include carriers that the host traps beside it. The supercell has 48 atoms, and its images lie 9.8 Å apart. There, at one mean-value k-point, away from Γ, VASP relaxed 68 defect structures with PBEsol, and then, with r²SCAN+rVV10, each defect's best at each charge that it held. A relaxation stops, often at its first step in the second functional, once it is predicted to gain under 4 meV more in the first or 8 meV in the second, and that gain is counted. One that runs out of steps may have up to 50 meV left. The size correction (after Kumagai and Oba) uses a static permittivity of 12.3 to 14.3 by axis.", "A limit is the Fermi level at which the first of these native defects costs nothing, and says nothing of whether a dopant dissolves or is shallow.", "The remaining notes are on the crystal's structure and ground state.", "Without spin–orbit coupling, a narrow gap in r²SCAN+rVV10 of a compound of Sb, Te, Hg or Tl can be too wide as well as too narrow."], "caution": "Some of these results are doubtful; see the notes after them.", "values": {"host_band_gap_eV": 1.75, "p_type_limit_above_valence_band_eV": 0.21, "n_type_limit_below_conduction_band_eV": -0.29, "growth_for_these_limits": "the best for each doping", "are_only_lower_bounds": true}, "structure": {"cell": {"a": 12.297, "b": 7.113, "c": 6.719}, "sites": [["Mg", "4a", 0, 0.1656, 0], ["Hg", "8b", 0.1652, 0.3282, 0.4989], ["S", "4a", 0, 0.1514, 0.3625], ["S", "8b", 0.1608, 0.3306, 0.8799]], "relaxed_in": "r²SCAN+rVV10", "starting_structure": "a calculated one from the Alexandria database"}, "ground_state": {"method": "r²SCAN+rVV10", "program": "our DFT code", "energy_above_hull_meV_per_atom": 53, "magnetic_order": "none"}, "notes_on_the_results": {"notes": ["Aligned by the mean electrostatic potential, HSE06's valence-band top lies 0.37 eV below r²SCAN+rVV10's, and its conduction-band bottom 0.25 eV above r²SCAN+rVV10's, whose gap is 1.13 eV with the supercell's settings. These values leave out spin–orbit coupling, which narrows the ground state's gap by 0.03 eV. The chemical potentials are bounded by the crystal's competing phases, calculated in our DFT code with r²SCAN+rVV10 at 0 K. Any lower form of its own formula is ignored. These energies put the crystal 53 meV per atom above its competing phases of other formulas, so it is taken as level with them, which narrows the chemical potentials' range or fixes them. No growth is in equilibrium with so unstable a crystal. Its own atoms' chemical potentials are on average 0.05 eV higher than those that are used, and one element's may be many times that, which could shift a limit either way.", "p-type limit: 0.21 eV, counted from the valence-band top into the gap. With the Fermi level there, interstitial Hg (2+) costs nothing. By HSE06's edges that is too near the edge to tell whether p-type doping is hindered. This is with chemical potentials, counted from the elements at 0 K, of −3.40 eV for Mg, −0.48 eV for Hg and 0.00 eV for S, in equilibrium with elemental S, solid HgS from the Materials Project and solid MgS from the Materials Project.", "In that growth, with the Fermi level at the valence-band top, the formation energies, in the order in which the donors would pin it, are −0.42 eV for interstitial Hg (2+), −0.29 eV for interstitial Mg (2+), −0.04 eV for the S vacancy (2+), −0.01 eV for S on Mg (3+, spin 1/2), 0.07 eV for S on Mg (4+), 0.04 eV for Hg on S (2+), 0.14 eV for S on Mg (2+), 0.69 eV for S on Hg (2+), 1.07 eV for Mg on S (2+), 0.71 eV for S on Mg (+, spin 1/2) and 1.18 eV for S on Hg (+, spin 1/2). Where a defect costs more at a greater charge, by these energies it never takes that charge with the Fermi level in the gap. For Mg on S (4+) there is only a rough estimate from PBEsol, by which it would pin the Fermi level later. Interstitial Hg (2+) has 3 S at 2.38 to 2.57 Å, and 2 Hg atoms have moved 0.8 to 0.9 Å away from it.", "n-type limit: −0.29 eV, counted from the conduction-band bottom into the gap, and so inside the band. Only with the Fermi level there would the Mg vacancy (2−) cost nothing. By HSE06's edges that is too near the edge to tell whether n-type doping is hindered. This is with chemical potentials, counted from the elements at 0 K, of −2.91 eV for Mg, 0.00 eV for Hg and −0.48 eV for S, in equilibrium with elemental Hg, solid HgS from the Materials Project and solid MgS from the Materials Project.", "In that growth, with the Fermi level at the conduction-band bottom, the formation energies, in the order in which the acceptors would pin it, are 0.59 eV for the Mg vacancy (2−), 0.76 eV for the Hg vacancy (2−), 1.74 eV for the S vacancy (2−), 2.23 eV for S on Mg (2−), 2.32 eV for interstitial S (2−), 2.44 eV for Hg on S (2−), 1.63 eV for the S vacancy (−, spin 1/2), 1.97 eV for the Mg vacancy (−, spin 1/2), 3.96 eV for Mg on S (2−), 2.16 eV for S on Mg (−, spin 1/2), 2.22 eV for the Hg vacancy (−, spin 1/2), 2.34 eV for interstitial S (−, spin 1/2), 2.44 eV for Hg on S (−, spin 1/2) and 3.55 eV for Mg on S (−, spin 1/2). Where a defect costs more at a greater charge, by these energies it never takes that charge with the Fermi level in the gap. For Mg on S (4−) and Hg on S (4−) there is only a rough estimate from PBEsol, by which each would pin the Fermi level later. Around the Mg vacancy (2−), its 4 nearest S (at first 2.44 Å away) move about 0.2 Å inwards.", "S on Hg (4+), S on Hg (3+), Hg on S (4+) and Hg on S (3+) are left out, since each doesn't hold that charge here, and takes electrons from the valence band or from distant atoms. S on Mg (4−), S on Mg (3−) and Hg on S (3−) are left out, since each doesn't hold that charge here, and gives electrons to the conduction band or to distant atoms. Whether a defect holds a charge was tested only in PBEsol or r²SCAN, so a state that is left out might be held with the Fermi level between r²SCAN's band edge and HSE06's. Both limits lie beyond r²SCAN's own band edges, so such a state could pin the Fermi level sooner. A hole or an electron in a wide orbital that is made of a band's own states is taken to move with that band's edge from r²SCAN to HSE06. The formation energies above include that change, which is 0.37 eV for the Mg vacancy (−, spin 1/2) and 0.37 eV for the Hg vacancy (−, spin 1/2).", "A separate study of interstitial Hg found a state at a charge of +2 that isn't counted here. In the same growth it would put the p-type limit at 0.45 eV, so the one that is given may be too hopeful."]}, "run_times": {"this_property": ["Our DFT code, r²SCAN single point, 2 runs (12 atoms): 12 s (36 k-points) and 14 s (128 k-points) on 4 vCPUs (AMD EPYC).", "Our DFT code, r²SCAN single point with band energies, 2 runs (12 atoms, 36 k-points): 11 s (bands at 4 k-points) and 29 s (bands at 57 k-points) on 4 vCPUs (AMD EPYC).", "Our DFT code, HSE06 single point (12 atoms, 64 k-points): 79 s on 16 vCPUs (AMD EPYC).", "Our DFT code, r²SCAN single point with band energies (12 atoms, 64 k-points, bands at 4 k-points): 18 s on 4 vCPUs (AMD EPYC).", "Our DFT code, r²SCAN DFPT Γ-point phonons, permittivity and Born charges with their ground state (12 atoms, 96 k-points, 288-point k-mesh for the density and further k-points of its own for the field's response): 2.7 min on 16 vCPUs (AMD EPYC).", "pydefect, finite-size charge corrections, 95 runs: 2 to 3 s each on 4 vCPUs (AMD EPYC), summing to 3.6 min.", "Its runs, timed or not, include those on the perfect crystal, and any on an element, but not those behind its hull of competing phases."]}}